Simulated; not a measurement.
{"formula": "AcTeF", "space_group": "P-6m2", "property": "electric field gradients and quadrupole couplings", "method": {"name": "r²SCAN+rVV10", "program": "dft", "known_error": "In our tests on 74 crystals, 83 quadrupole couplings of various elements lay typically 10% from the measured ones, and within 25% four times in five, though small ones can be far off."}, "notes": ["The gradients are for atoms at rest. Vzz is the tensor's principal value of largest size.", "Spin–orbit coupling is left out, which can move the gradients at and beside Te. In our tests it moved some heavy elements' by next to nothing, and Bi's in Bi₂Se₃ by over half.", "We haven't compared a gradient at Ac with measurement, so the known error doesn't cover it.", "The remaining notes are on the crystal's structure and ground state.", "The gap in r²SCAN+rVV10 is typically 20 to 30% too narrow, by our tests.", "With spin–orbit coupling a gap in r²SCAN+rVV10 is usually too narrow, so it needn't be nearer the real one than the gap without."], "structure": {"cell": {"a": 4.429, "c": 4.65}, "sites": [["Ac", "1a", 0, 0, 0], ["Te", "1d", "1/3", "2/3", 0.5], ["F", "1e", "2/3", "1/3", 0]], "relaxed_in": "r²SCAN+rVV10", "starting_structure": "a calculated one from the Alexandria database"}, "values": {"sites": {"Ac": {"Vzz_1e21_V_per_m2": 20.5, "asymmetry": 0.0, "Vzz_axis": "along c"}, "Te": {"Vzz_1e21_V_per_m2": 7.94, "asymmetry": 0.0}, "F": {"Vzz_1e21_V_per_m2": -4.55, "asymmetry": 0.0}}}, "ground_state": {"method": "r²SCAN+rVV10", "program": "dft", "energy_above_hull_meV_per_atom": 0, "magnetic_order": "none"}, "run_times": {"this_property": ["r²SCAN+rVV10 single point with electric field gradients (3 atoms, 648 k-points): 29 s on 4 vCPUs (Intel Xeon)."]}}